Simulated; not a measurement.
{"formula": "BaCu4SbP2", "space_group": "P4/mmm", "property": "Mössbauer parameters", "of": {"nucleus": "121Sb"}, "method": {"name": "r²SCAN", "program": "dft", "known_error": "In our tests its isomer shifts missed 16 measured ones by 0.5 mm/s on average, and its quadrupole couplings missed 83 measured ones of various elements, three of them Sb's, by 10% in the median."}, "notes": ["The parameters are for atoms at rest. Velocities are for the γ ray of 37.13 keV. The coupling is eQVzz, for the ground level's tabulated quadrupole moment Q of −543 mb (Stone, IAEA, INDC(NDS)-0833, 2021).", "The isomer shift is against InSb, from the density at the nucleus by a straight line that is fitted to the measured shifts of 16 sites. In our tests that line put InSb itself at +0.47 mm/s, and not at zero. How well it ranks similar crystals hasn't been tested.", "Spin–orbit coupling is left out, which can move the gradients at and beside Sb. In our tests it moved some heavy elements' by next to nothing, and Bi's in Bi₂Se₃ by over half."], "structure": {"cell": {"a": 4.017, "c": 9.4}, "sites": [["Ba", "1a", 0, 0, 0], ["Cu", "4i", 0, 0.5, 0.3131], ["Sb", "1b", 0, 0, 0.5], ["P", "2h", 0.5, 0.5, 0.1977]], "relaxed_in": "r²SCAN", "starting_structure": "a calculated one from the Alexandria database"}, "values": {"sites": {"Sb": {"isomer_shift_mm_per_s": 0.35, "quadrupole_coupling_mm_per_s": 0.73, "Vzz_1e21_V_per_m2": -1.67, "asymmetry": 0, "Vzz_axis": "along c"}}}, "ground_state": {"method": "r²SCAN", "program": "dft", "energy_above_hull_meV_per_atom": 54, "magnetic_order": "none"}, "notes_on_the_results": {"notes": ["By Löwdin's projections, Sb's valence shell holds 1.74 s and 3.88 p electrons, of which the p orbital along the axis of Vzz holds 1.31 electrons, and the two across it 1.29 each on average. These counts move charge from anions to cations, so they compare only between sites with like neighbours, and to about 0.03 electron. In our tests an imbalance of under 0.2 electron followed the gradient poorly. In a few test crystals an s electron was worth about −19 mm/s of shift, and a p electron +1."]}, "run_times": {"this_property": ["r²SCAN single point with electric field gradients (8 atoms, 2,400 k-points): 13 s on 16 vCPUs (AMD EPYC).", "r²SCAN single point with electric field gradients (8 atoms, 1,210 k-points): 26 s on 4 vCPUs (Intel Xeon).", "r²SCAN single point (8 atoms, 576 k-points): 23 s on 4 vCPUs (Intel Xeon).", "Together these used 6.7 vCPU-minutes."]}}